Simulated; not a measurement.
{"formula": "Na4WO5", "space_group": "P-1", "property": "phonon spectrum", "method": {"name": "harmonic phonons by finite displacements in r²SCAN", "program": "Our DFT code for the forces and phonopy 4.13 for the interpolation, with our own scripts for the force constants and sums", "known_error": "In our tests of r²SCAN on insulators without moments, the highest optical frequency at Γ, without any longitudinal shift, was typically 1.3% from the measured one (91 crystals) and the entropy at 298 K 1.2% (62), with nine in ten within about 6 and 4%, but one soft polar mode was 30% too low."}, "notes": ["The force constants are from frozen waves at 8 distinct wavevectors, on a superlattice that is at least 11 Å across.", "The LO–TO splitting is from Born charges and ε∞ found by perturbation theory in our DFT code with r²SCAN.", "The optical frequencies at Γ are without the shift of the longitudinal modes.", "The sums over the modes are given whether or not the crystal survives to each temperature, and leave out anharmonicity and thermal expansion.", "An instability between the calculated wavevectors could be missed, as could a weak one to a uniform strain.", "The Debye temperature is that of a Debye spectrum with the same mean frequency, and can lie far from the usual one, which rests on the sound waves.", "The dispersion's lines are in the reciprocal axes of the conventional cell, and run from Γ up to the wave that doubles the primitive cell. A point with * is interpolated, which is least sure for the lowest branches, and can make a real mode imaginary. At ζ = 0 the longitudinal modes have their shift for that direction.", "Wavevectors q are in the reciprocal axes of the conventional cell.", "The values leave out spin–orbit coupling.", "The remaining notes are on the crystal's structure and ground state.", "In a wide-gap oxide of Ti, V, Nb, Ta, Mo or W, the gap in r²SCAN is typically 0 to 15% below the measured edge of absorption, by our tests."], "values": {"has_imaginary_modes": false, "highest_frequency_cm-1": 799, "optical_frequencies_at_gamma_cm-1": [57, 70, 101, 119, 133, 160, 166, 173, 176, 179, 188, 200, 205, 207, 212, 221, 228, 228, 238, 245, 246, 249, 251, 264, 278, 285, 286, 292, 297, 302, 306, 315, 329, 331, 351, 352, 362, 374, 375, 387, 421, 430, 447, 462, 482, 484, 487, 516, 533, 546, 562, 616, 645, 660, 667, 774, 791], "highest_longitudinal_frequency_at_gamma_cm-1": 795, "frequencies_at_zone_boundary_cm-1": {"q = (0, 0, 1/2)": [47, 48, 63, 68, 81, 90, 129, 130, 152, 158, 159, 169, 173, 189, 194, 200, 203, 210, 222, 223, 234, 242, 243, 262, 263, 266, 267, 272, 283, 290, 290, 301, 307, 311, 319, 323, 341, 343, 353, 370, 381, 381, 422, 428, 441, 451, 464, 483, 486, 487, 533, 547, 549, 577, 655, 658, 666, 680, 787, 795], "q = (0, 1/2, 1/2)": [54, 65, 86, 94, 98, 107, 115, 122, 150, 153, 156, 171, 172, 181, 194, 196, 201, 206, 210, 222, 227, 236, 241, 248, 253, 266, 272, 273, 285, 291, 294, 300, 307, 318, 322, 331, 336, 346, 354, 362, 377, 405, 405, 414, 457, 457, 464, 481, 487, 493, 519, 525, 559, 608, 612, 634, 685, 734, 776, 793], "q = (1/2, 0, 0)": [59, 71, 74, 86, 104, 108, 120, 126, 156, 159, 161, 171, 177, 178, 192, 197, 206, 214, 216, 221, 225, 239, 243, 249, 254, 256, 264, 272, 284, 292, 295, 302, 307, 313, 316, 324, 327, 341, 350, 363, 383, 388, 403, 419, 448, 463, 466, 481, 486, 487, 503, 540, 574, 610, 644, 648, 689, 701, 776, 791], "q = (0, 1/2, 0)": [60, 65, 69, 72, 108, 108, 120, 128, 148, 160, 166, 180, 183, 185, 188, 192, 202, 211, 224, 226, 229, 232, 237, 238, 245, 253, 264, 283, 286, 289, 296, 300, 300, 316, 319, 321, 342, 342, 358, 362, 366, 380, 404, 427, 451, 455, 461, 483, 486, 506, 508, 527, 567, 591, 618, 625, 674, 752, 776, 791], "q = (1/2, 0, 1/2)": [60, 67, 72, 79, 103, 113, 128, 128, 149, 160, 164, 170, 172, 188, 197, 203, 204, 207, 213, 214, 230, 237, 243, 247, 253, 262, 270, 273, 285, 294, 299, 301, 307, 308, 324, 325, 328, 329, 345, 367, 378, 386, 395, 417, 450, 461, 466, 485, 487, 489, 496, 540, 588, 619, 629, 649, 681, 712, 776, 791], "q = (1/2, 1/2, 0)": [61, 70, 89, 98, 101, 116, 126, 129, 150, 156, 158, 167, 172, 181, 185, 195, 196, 210, 215, 220, 226, 230, 246, 254, 256, 259, 263, 267, 284, 292, 295, 304, 307, 312, 319, 326, 331, 333, 354, 361, 381, 385, 415, 437, 449, 465, 466, 476, 482, 485, 489, 537, 567, 581, 634, 646, 698, 715, 775, 791], "q = (1/2, 1/2, 1/2)": [64, 74, 81, 109, 111, 118, 120, 122, 141, 158, 159, 165, 175, 179, 180, 198, 207, 210, 212, 225, 226, 234, 239, 240, 247, 251, 259, 278, 284, 288, 298, 301, 305, 312, 313, 332, 334, 348, 355, 361, 391, 391, 408, 442, 452, 460, 463, 475, 484, 486, 490, 534, 562, 581, 621, 667, 698, 706, 776, 790]}, "dispersion_cm-1": {"(ζ, 0, 0)": {"ζ = 0": [0, 0, 0, 57, 76, 101, 119, 133, 164, 167, 173, 176, 179, 189, 201, 206, 207, 212, 222, 228, 228, 238, 246, 246, 251, 254, 265, 278, 286, 286, 292, 299, 302, 306, 325, 329, 331, 351, 355, 366, 375, 375, 389, 430, 447, 459, 473, 482, 485, 487, 517, 533, 546, 616, 645, 658, 660, 720, 779, 791], "ζ = 1/4*": [41, 53, 59, 74, 84, 102, 115, 129, 161, 165, 170, 177, 179, 180, 187, 195, 209, 219, 219, 223, 231, 234, 242, 252, 255, 256, 267, 272, 282, 290, 296, 303, 307, 311, 315, 321, 338, 343, 349, 369, 376, 384, 391, 428, 447, 462, 469, 482, 486, 489, 505, 537, 564, 609, 644, 657, 670, 714, 778, 791], "ζ = 1/2": [59, 71, 74, 86, 104, 108, 120, 126, 156, 159, 161, 171, 177, 178, 192, 197, 206, 214, 216, 221, 225, 239, 243, 249, 254, 256, 264, 272, 284, 292, 295, 302, 307, 313, 316, 324, 327, 341, 350, 363, 383, 388, 403, 419, 448, 463, 466, 481, 486, 487, 503, 540, 574, 610, 644, 648, 689, 701, 776, 791]}, "(0, ζ, 0)": {"ζ = 0": [0, 0, 0, 57, 76, 111, 119, 133, 160, 166, 173, 176, 182, 189, 201, 205, 207, 212, 221, 228, 228, 238, 246, 249, 250, 251, 271, 278, 286, 292, 296, 299, 305, 306, 318, 329, 333, 351, 353, 362, 375, 377, 401, 430, 447, 456, 471, 482, 484, 487, 516, 533, 546, 593, 616, 645, 660, 751, 776, 791], "ζ = 1/4*": [39, 42, 56, 77, 80, 110, 120, 129, 154, 162, 169, 175, 180, 193, 193, 198, 203, 211, 222, 226, 232, 236, 240, 244, 247, 254, 271, 279, 285, 288, 294, 300, 307, 310, 321, 328, 336, 345, 353, 364, 371, 380, 401, 432, 447, 455, 464, 483, 487, 498, 509, 532, 552, 602, 606, 638, 668, 752, 775, 792], "ζ = 1/2": [60, 65, 69, 72, 108, 108, 120, 128, 148, 160, 166, 180, 183, 185, 188, 192, 202, 211, 224, 226, 229, 232, 237, 238, 245, 253, 264, 283, 286, 289, 296, 300, 300, 316, 319, 321, 342, 342, 358, 362, 366, 380, 404, 427, 451, 455, 461, 483, 486, 506, 508, 527, 567, 591, 618, 625, 674, 752, 776, 791]}, "(0, 0, ζ)": {"ζ = 0": [0, 0, 0, 57, 75, 113, 119, 133, 161, 166, 173, 176, 180, 189, 203, 206, 207, 212, 225, 228, 232, 238, 245, 246, 251, 251, 272, 278, 286, 286, 292, 297, 306, 306, 319, 329, 331, 351, 355, 374, 375, 383, 419, 430, 445, 447, 463, 482, 486, 487, 533, 546, 546, 587, 645, 660, 661, 687, 791, 791], "ζ = 1/4*": [28, 36, 55, 59, 72, 103, 119, 134, 159, 163, 168, 171, 180, 186, 194, 204, 205, 215, 222, 226, 234, 239, 245, 250, 257, 259, 270, 280, 282, 288, 292, 297, 303, 312, 321, 324, 336, 347, 354, 372, 378, 383, 420, 429, 443, 450, 463, 481, 487, 487, 533, 546, 547, 582, 650, 659, 663, 684, 788, 794], "ζ = 1/2": [47, 48, 63, 68, 81, 90, 129, 130, 152, 158, 159, 169, 173, 189, 194, 200, 203, 210, 222, 223, 234, 242, 243, 262, 263, 266, 267, 272, 283, 290, 290, 301, 307, 311, 319, 323, 341, 343, 353, 370, 381, 381, 422, 428, 441, 451, 464, 483, 486, 487, 533, 547, 549, 577, 655, 658, 666, 680, 787, 795]}}, "density_of_states": {"bin_width_cm-1": 40, "percent_of_modes": [0, 5, 6, 5, 11, 11, 10, 11, 7, 5, 3, 5, 6, 2, 2, 2, 3, 2, 1, 3]}, "mean_frequency_cm-1": 328, "mean_frequency_by_element_cm-1": {"Na": 220, "W": 183, "O": 443}, "debye_temperature_of_the_mean_frequency_K": 629, "widest_gap_cm-1": 16, "branch_groups": [{"branches": 8, "range_cm-1": [0, 134], "kinetic_energy_percent": {"Na": 44, "W": 44, "O": 12}}, {"branches": 50, "range_cm-1": [141, 757], "kinetic_energy_percent": {"O": 54, "Na": 41}}, {"branches": 2, "range_cm-1": [773, 799], "kinetic_energy_percent": {"O": 98}}], "zero_point_energy_meV_per_atom": 61.0, "vibrational_free_energy_meV_per_atom": {"50 K": 61, "100 K": 59, "200 K": 49, "298 K": 32, "600 K": -59, "1000 K": -236}, "vibrational_entropy_J_per_K_mol_atoms": {"50 K": 1.4, "100 K": 5.0, "200 K": 13.6, "298 K": 20.8, "600 K": 36.1, "1000 K": 48.3}, "isochoric_heat_capacity_J_per_K_mol_atoms": {"50 K": 2.9, "100 K": 8.4, "200 K": 16.2, "298 K": 19.8, "600 K": 23.4, "1000 K": 24.4}, "isochoric_specific_heat_at_298_K_J_per_g_K": 0.558, "mean_on_site_force_constant_N_per_m": {"Na": 74, "W": 662, "O": 213}, "rms_displacement_along_one_axis_at_298_K_Å": {"Na": 0.114, "W": 0.072, "O": 0.084}, "rms_displacement_along_one_axis_at_0_K_Å": {"Na": 0.063, "W": 0.029, "O": 0.055}, "rms_displacement_by_axis_at_298_K_Å": {"Na": {"a": 0.107, "b": 0.121, "c": 0.117}, "W": {"a": 0.071, "b": 0.084, "c": 0.064}, "O": {"a": 0.081, "b": 0.086, "c": 0.086}}}, "structure": {"cell": {"a": 5.635, "b": 5.657, "c": 8.425, "alpha": 101.3, "beta": 109.23, "gamma": 102.13}, "sites": [["Na", "1a", 0, 0, 0], ["Na", "1g", 0, 0.5, 0.5], ["Na", "2i", 0.1947, 0.4873, 0.9042], ["Na", "2i", 0.1977, 0.0019, 0.3974], ["Na", "2i", 0.378, 0.49, 0.2918], ["W", "2i", 0.3974, 0.9978, 0.793], ["O", "2i", 0.0642, 0.7796, 0.7585], ["O", "2i", 0.2402, 0.2107, 0.6841], ["O", "2i", 0.2602, 0.7864, 0.1563], ["O", "2i", 0.4076, 0.7802, 0.5995], ["O", "2i", 0.4222, 0.1923, 0.0363]], "relaxed_in": "r²SCAN", "starting_structure": "a calculated one from the Materials Project"}, "ground_state": {"method": "r²SCAN", "program": "our DFT code", "energy_above_hull_meV_per_atom": 0, "magnetic_order": "none"}, "notes_on_the_results": {"notes": ["The zone's boundary is listed only where a wave doubles the cell. The softest mode there has 57% of its kinetic energy on W, 22% on Na and 21% on O. Na moves furthest.", "The remaining notes are on the crystal's structure and ground state.", "An estimate puts this formula's other structure higher. It rests on a stored DFT result in VASP's r²SCAN+rVV10, shifted by a fit to the scale of our DFT code's r²SCAN. Only the shift depends on a structure that a learned potential relaxed."]}, "run_times": {"this_property": ["Our DFT code, r²SCAN single point, 67 runs (20 atoms, 48 k-points): 19 to 24 s each on 4 vCPUs (AMD EPYC), summing to 24 min.", "Our DFT code, r²SCAN single point, 219 runs (40 atoms, 24 k-points): 9 to 18 s each on 16 vCPUs (AMD EPYC), summing to 53 min.", "Our DFT code, r²SCAN DFPT permittivity and Born charges with their ground state (20 atoms, 48 k-points, further k-points of its own for the field's response): 28 s on 4 vCPUs (AMD EPYC 9R45).", "phonopy, phonon spectrum and thermal properties from given force constants (20 atoms): 10 s on 4 vCPUs (AMD EPYC).", "phonopy, phonon density of states from given force constants (20 atoms): 5 s on 4 vCPUs (AMD EPYC).", "phonopy, phonon dispersion from given force constants (20 atoms): 2 s on 4 vCPUs (AMD EPYC).", "Together these used 16 vCPU-hours."]}}